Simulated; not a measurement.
{"film": "amorphous InGaZnO₄ (cooled at 270 K/ps)", "defect": "an oxygen vacancy", "method": "Plane-wave PAW DFT in VASP 6.6.1, with the potentials In_d, Ga_d_GW, Zn, O and H, at 450 eV, in a periodic amorphous cell of about 72 metal atoms, made self-consistent at the one k-point (¼, ¼, ¼). Each run begins with a rough one in PBEsol, which in a charged cell gives a BRMIX warning, as it starts from neutral atoms. Every run is a single point at a structure that r²SCAN relaxed in our DFT code, in a cell that a learned potential had quenched. A defect's structure is a minimum from a search about one site. It needn't be the lowest there, nor its charge the stable one. The cell has one defect for about 100 O, and a uniform background cancels any charge. Its O are matched to the perfect film's by the least movement, which also names any vacant site, and a distance from the defect is from the nearest of that site and its H. The O K edge is the absorption of X-rays by one O's 1s electron, in the dipole approximation, as the mean of three polarisations. The cell is made self-consistent, without spin, with a whole 1s electron or half of one taken from that O and from the cell, in the meta-GGA r²SCAN or LAK. With that density held, the empty levels are found at four special k-points. A line's energy is its level, plus the cost in total energy of the whole hole in the same functional, plus one constant for each method, which puts crystalline ZnO's highest peak at 537.6 eV, the median of seven published spectra, which span 1.1 eV. Lines are Gaussians, 1 eV wide at half height, and there are no vibrations or excitations of a second electron. Everything is for 528 to 548 eV. The edge is where the cross-section first reaches 0.25 Mb, the mean energy is weighted by it, and a peak is a maximum that stands out by 3% of the highest. An initial-state shift is the depth of r²SCAN's 1s level with no hole, less the mean in the perfect cell. For that, the levels of the half of the atoms that lie furthest from the defect are aligned with the perfect cell's. The O is the hydroxyl's, or at a vacancy the one within 4 Å whose level the vacancy changes most, up or down. It's compared with the O at the same site of the perfect film. A film's spectrum would be the mean over all its O. The initial-state shifts aren't corrected for the charged defect's periodic images or background. In, Ga and Zn count as bonded to O within 2.65, 2.35 and 2.5 Å, and to H within 2.45, 2.2 and 2.25, and H to O within 1.3.", "film's_making": "The film is modelled by 8 cubic, periodic and stoichiometric cells of 168 atoms, with no surface and no hydrogen of their own. A learned potential cooled each from a melt, at 270 K/ps from 1,900 to 700 K, at no pressure. r²SCAN relaxed the cells to zero pressure, though a cube keeps a shear stress of about 1 GPa, and aged them: it put a vacancy (neutral, and +2) or a proton at each O, or a hydride beside each metal atom, relaxed, undid that and relaxed again, and kept any form that was over 0.04 eV lower with no O–O or metal–metal bond. A wider search can still find lower ones. A sputtered or ALD film isn't made so, and its structure may differ.", "known_errors": "At three sites in r²SCAN with a whole hole, a 3×3×3 mesh in place of the four k-points changed the cross-section by 1% on average, and moved the edge and peaks by at most 0.1 eV, though a faint peak can come or go. No larger cell was tried, and no second code has repeated a spectrum.", "lab_check": "Six measured peaks of crystalline β-Ga₂O₃, In₂O₃ and Mg(OH)₂ were compared with our nearest ones. On the scale that we had fixed beforehand, from the highest peaks of ZnO and MgO, r²SCAN's with a whole hole were 1.0 eV off on average, or 30% of the peaks' spacing, which misses our bar of 15%. That matched different peaks of MgO, so after seeing the spectra we set the scale here on ZnO alone. On it the miss is 0.5 eV (15%) with a whole hole in either functional, which is no fresh test. Half a hole does as well on the oxides, but gives no separate first peak in the hydroxide. The heights weren't checked, and we found no measured spectrum of a film like these or of a defect.", "series": "O K edges: oxygen vacancies in amorphous InGaZnO₄ (cooled at 270 K/ps)", "cell": {"name": "cell 7, site 137", "atoms_with_no_defect": "In24 Ga24 Zn24 O96", "side_Å": 12.9, "film's_density_g/cm³": 5.75}, "charge": "+2", "metals_about_the_vacant_site_in_the_perfect_film": "In3Zn", "atoms_within_4_Å_of_the_defect_or_described_below,_by_their_numbers_in_this_cell,_xyz_in_Å": "the vacant site: 0.00 0.00 0.00; O 162: -0.61 -1.42 0.11; O 154: 0.37 1.31 -1.04; In 21: -1.63 0.49 -0.67; Zn 71: -0.25 -0.89 1.96; O 129: 1.97 -0.99 0.86; In 18: 1.04 1.96 0.83; In 1: 1.31 -2.03 -0.82; O 90: 0.18 0.98 2.61; O 107: 2.50 -0.45 -1.83; O 102: -0.88 2.92 0.93; Zn 54: 1.47 0.92 -2.75; Zn 61: 3.27 0.15 -0.08; Ga 27: -2.03 -2.58 -0.17; O 158: -2.75 -1.31 -1.36; O 160: -3.29 0.85 0.53; O 112: -2.10 -0.92 2.59; O 137: -1.92 1.84 -2.28; Zn 65: -0.21 3.22 -1.55; O 141: -0.05 -0.05 -3.58; O 81: 3.20 1.93 0.71; O 159: 0.61 -2.82 -2.60; O 79: 0.84 -1.55 3.56", "about_this_form": ["The film doesn't go back once this defect is undone, so its changes include a lasting rearrangement."], "O": "atom 162", "is": "the most changed O within 4 Å", "neighbours_(and_how_many_O_each_metal_has)": "Ga at 1.86 Å (4 O), Zn at 1.96 Å (5 O), In at 2.22 Å (6 O), In at 2.30 Å (5 O)", "from_the_defect_Å": 1.55, "in_the_perfect_film": "Ga at 1.80 Å (4 O), Zn at 2.00 Å (5 O), In at 2.11 Å (6 O)", "moved_from_there_Å": 1.24, "initial-state_shift_in_r²SCAN_eV": 0.92, "of_which_the_change_from_the_perfect_film_eV": 1.38, "absorption_in_the_perfect_film": {"cross-section_in_Mb_at_every_0.5_eV_from_528_eV": {"r²SCAN, whole hole": "0.00 0.00 0.00 0.00 0.01 0.03 0.08 0.16 0.30 0.47 0.68 0.88 1.03 1.05 0.90 0.75 0.67 0.63 0.59 0.59 0.67 0.74 0.68 0.60 0.55 0.57 0.60 0.59 0.56 0.52 0.46 0.39 0.32 0.32 0.32 0.30 0.27 0.26 0.25 0.25 0.27", "r²SCAN, half a hole": "0.00 0.00 0.00 0.01 0.02 0.06 0.11 0.20 0.31 0.43 0.59 0.77 0.94 1.03 1.00 0.91 0.85 0.79 0.71 0.72 0.82 0.84 0.82 0.78 0.72 0.70 0.72 0.77 0.76 0.67 0.58 0.48 0.42 0.40 0.37 0.33 0.31 0.29 0.28 0.29 0.31", "LAK, whole hole": "0.00 0.00 0.00 0.00 0.01 0.04 0.09 0.17 0.31 0.48 0.69 0.87 1.02 1.03 0.86 0.71 0.65 0.61 0.56 0.56 0.64 0.72 0.67 0.57 0.52 0.54 0.58 0.59 0.56 0.51 0.44 0.38 0.32 0.32 0.32 0.29 0.26 0.26 0.25 0.25 0.26"}, "peaks_in_eV_(and_Mb)": {"r²SCAN, whole hole": "534.3 (1.06), 538.5 (0.74), 541.1 (0.60)", "r²SCAN, half a hole": "534.6 (1.03), 538.4 (0.84), 541.7 (0.78)", "LAK, whole hole": "534.2 (1.05), 538.5 (0.72), 541.3 (0.59)"}, "edge_eV": {"r²SCAN, whole hole": 531.83, "r²SCAN, half a hole": 531.74, "LAK, whole hole": 531.8}, "mean_energy_eV": {"r²SCAN, whole hole": 538.39, "r²SCAN, half a hole": 538.67, "LAK, whole hole": 538.37}}, "absorption_with_the_defect": {"cross-section_in_Mb_at_every_0.5_eV_from_528_eV": {"r²SCAN, whole hole": "0.00 0.00 0.00 0.00 0.00 0.00 0.01 0.04 0.15 0.41 0.74 1.01 1.20 1.21 1.08 0.99 0.84 0.64 0.59 0.59 0.57 0.51 0.48 0.47 0.44 0.42 0.42 0.41 0.40 0.43 0.49 0.50 0.46 0.39 0.36 0.36 0.34 0.34 0.38 0.44 0.50", "r²SCAN, half a hole": "0.00 0.00 0.00 0.00 0.00 0.01 0.03 0.09 0.23 0.43 0.62 0.82 1.08 1.27 1.29 1.20 1.04 0.87 0.81 0.80 0.74 0.69 0.63 0.56 0.53 0.53 0.49 0.45 0.48 0.54 0.58 0.56 0.49 0.44 0.44 0.41 0.38 0.40 0.46 0.52 0.54", "LAK, whole hole": "0.00 0.00 0.00 0.00 0.00 0.00 0.01 0.05 0.18 0.46 0.79 1.06 1.20 1.17 1.06 0.95 0.76 0.58 0.55 0.56 0.53 0.47 0.45 0.45 0.42 0.40 0.40 0.39 0.38 0.41 0.46 0.48 0.45 0.39 0.36 0.36 0.35 0.34 0.38 0.43 0.48"}, "peaks_in_eV_(and_Mb)": {"r²SCAN, whole hole": "534.2 (1.23), 543.3 (0.50)", "r²SCAN, half a hole": "534.8 (1.30), 543.1 (0.58)", "LAK, whole hole": "534.1 (1.21), 543.4 (0.48)"}, "edge_eV": {"r²SCAN, whole hole": 532.22, "r²SCAN, half a hole": 532.06, "LAK, whole hole": 532.15}, "mean_energy_eV": {"r²SCAN, whole hole": 538.61, "r²SCAN, half a hole": 538.78, "LAK, whole hole": 538.55}}, "change_from_the_perfect_film_eV": {"edge": {"r²SCAN, whole hole": 0.39, "r²SCAN, half a hole": 0.32, "LAK, whole hole": 0.36}, "mean energy": {"r²SCAN, whole hole": 0.22, "r²SCAN, half a hole": 0.1, "LAK, whole hole": 0.18}}, "run_times": ["r²SCAN ground state, with core levels and field gradients, in VASP, 2 runs (167 to 168 atoms): 680 to 811 s each on 16 vCPUs (AMD EPYC).", "r²SCAN single point with a core hole, and its absorption at that density, in VASP, 2 runs (167 to 168 atoms): 2,218 to 4,014 s each on 16 vCPUs (AMD EPYC, Intel Xeon).", "r²SCAN single point with half a core hole, and its absorption at that density, in VASP, 2 runs (167 to 168 atoms): 2,310 to 2,603 s each on 16 vCPUs (AMD EPYC, Intel Xeon).", "LAK single point with a core hole, and its absorption at that density, in VASP, 2 runs (167 to 168 atoms): 2,378 to 2,703 s each on 16 vCPUs (AMD EPYC, Intel Xeon).", "LAK ground state, with core levels and field gradients, in VASP, 2 runs (167 to 168 atoms): 944 to 1,339 s each on 16 vCPUs (AMD EPYC)."]}